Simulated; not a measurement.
{"step": "Mo(CH3)Cl4* + H* → MoCl4* + CH4*", "face": "Mo(321)", "about": "Part of a network of reactions for the thermal atomic layer deposition of Mo on itself. The slab was cut from the crystal at rev-vdW-DF2's lattice (a = 3.149 Å), and is 8.2 Å thick, with its lowest 45% of atoms held. It has narrow (110) terraces, between close-packed steps. In rev-vdW-DF2's tests of this slab with Cl, CO and an adatom, a finer k-mesh than the energies' moved an energy of adsorption by up to 0.02 eV (0.9%), a wider cell (where the site was the same) by 0.010 eV (0.5%), and more held layers by 0.007 eV (0.4%), where the percentages are of those energies' mean size.", "method": "Plane-wave PAW DFT in our DFT code. rev-vdW-DF2 made the structures and vibrations, from starts that learned potentials proposed, and r²SCAN+rVV10, optB88-vdW and RPBE are single points on those structures. optB88-vdW is close kin to rev-vdW-DF2, so their agreement shows little, and RPBE has no dispersion, so it binds large fragments too weakly. A star marks what is adsorbed. Each fragment is alone in its cell on a clean face, where a film that grows is crowded and rough. Energies are electronic, with no zero-point energy unless they say so. The slab is Mo66, with its lowest 30 atoms held, in a cell of 1.11 nm² by 25 Å, with a dipole correction. Its k-mesh is 2×2 shifted for structures and 3×3 for energies, which are extrapolated from a Gaussian smearing of 0.2 eV. Each energy had a search for lower electronic states. rev-vdW-DF2's also tested for a magnet, and the other methods have spin only where it found one. Wavenumbers are with the slab held still, so by the reduced mass the stretch of a bond to one of its atoms is too low, by up to about half where that atom is much the lighter. Reactants and products are each at their lowest found, and apart, from runs that aren't among those timed here. For a metal complex that any cycle doses, a whole silane, H2, O2, O3 and N2O, that is only among the forms in which it lands from the gas. Atoms count as bonded within 1.22 times the sum of their covalent radii plus 0.1 Å, and hollows of different stacking aren't told apart.", "search": "The learned potential PET-MAD began 36 scans and 80 guesses with the bonds half made, and refined the lowest, which it also tried at 24 other places. Another learned potential climbed from 32 copies of the lowest tops. A second search began from a low pose of Mo(CH3)Cl4* that DFT had relaxed. DFT tried 2 of the lowest paths, and a lower one may exist. Moves between sites and conformers are taken to be faster than the step. One calculator jumped between all these structures, which is the likely cause of any warning on its trajectory's energy.", "known_errors": ["Against 15 barriers of small molecules on Ru, Rh, Ir and NiAl, derived from measurements (three are those of functionals that match molecular beams, one of them RPBE), the mean absolute error was 0.41 eV (46% of the mean size) in rev-vdW-DF2, 0.50 (55%) in r²SCAN+rVV10, 0.35 (39%) in optB88-vdW and 0.16 (18%) in RPBE. On average rev-vdW-DF2 put the 7 from the gas 0.56 eV (77%) too low, the 5 splittings on the surface 0.29 eV (31%) too low and the 3 recombinations 0.28 eV (22%) too high. In rev-vdW-DF2, 29 differences between them of over 0.2 eV (0.87 on average) were 58% off, and 86% had the right sign. So rev-vdW-DF2 missed our pass mark (0.2 eV and 25%, with differences under 50% off and 85% right in sign). RPBE met it. Trends between faces are barely tested. No measured case had a halogen, a precursor or a large ligand, or was on Mo or a silicide.", "In all 26 whole reactions that were checked against tabulated enthalpies (of metal halides, carbonyls and RuO₄), all four methods put the way from the gaseous precursor to the film too far uphill, by a mean 1.6 to 1.9 eV a molecule (47% to 57% of the mean size). Their spread doesn't show this error, and how it's shared among the steps is unknown.", "A random 162 steps were searched again on PET-MAD alone, about three times as hard and from another seed. In rev-vdW-DF2 its top was over 0.1 eV lower (about 14% of a typical barrier) in 24, and that much higher in 11. Only 10 of the lower ones were converged saddles that lead to the products, and those were at most 0.5 eV lower.", "As a test of the program alone, VASP made r²SCAN+rVV10 single points on the same structures for 1099 steps of smaller fragments without spin. Its barriers differed from our DFT code's by a mean 0.004 eV (0.6% of their mean size), and by at most 0.03."], "outcome": "The top is a saddle that was converged on DFT's forces, with a negative curvature along its mode. DFT relaxations from its two sides gave the structures before and after it. Those could stop at 0.05 eV/Å, so either may be a shelf and no true minimum.", "top_above_the_reactants_eV": {"rev-vdW-DF2": 1.36, "r²SCAN+rVV10": 1.37, "optB88-vdW": 1.5, "RPBE": 1.5, "range": "0.14 eV, 10% of their mean size (0.14 eV without RPBE)"}, "reaction_energy_eV": {"rev-vdW-DF2": -0.23, "r²SCAN+rVV10": -0.34, "optB88-vdW": -0.24, "RPBE": -0.16, "range": "0.18 eV, 74% of their mean size (0.11 eV without RPBE)", "signs": "agree"}, "rates": {"about": "By transition-state theory, at kT/h over the highest in free energy of the top and the two sides, with no tunnelling, diffusion or count of equivalent paths. Where two fragments meet, a constant is per site, and is to be multiplied by both coverages. The adsorbate's atoms vibrate harmonically on a rigid slab, with imaginary modes and those under 50 cm⁻¹ raised to that, which understates the entropy of what is loosely bound.", "°C": [200, 300, 400], "forward": {"rev-vdW-DF2_zero_point_change_to_the_top_eV": -0.03, "rev-vdW-DF2_prefactor_over_the_top_at_300_°C_per_s": "2.5e+12", "log10_rate_constant_per_s": {"rev-vdW-DF2": [-1.8, 0.7, 2.4], "r²SCAN+rVV10": [-1.9, 0.6, 2.4], "optB88-vdW": [-3.2, -0.5, 1.4], "RPBE": [-3.3, -0.5, 1.4], "range": [1.5, 1.2, 1.0], "range_without_RPBE": [1.4, 1.2, 1.0]}}, "backward": {"rev-vdW-DF2_zero_point_change_to_the_top_eV": -0.11, "rev-vdW-DF2_prefactor_over_the_top_at_300_°C_per_s": "3.8e+10", "log10_rate_constant_per_s": {"rev-vdW-DF2": [-5.1, -2.5, -0.5], "r²SCAN+rVV10": [-6.4, -3.5, -1.4], "optB88-vdW": [-6.7, -3.8, -1.7], "RPBE": [-6.0, -3.1, -1.1], "range": [1.6, 1.3, 1.2], "range_without_RPBE": [1.6, 1.3, 1.2]}}}, "in_rev-vdW-DF2": {"apart": {"Mo(CH3)Cl4*": "Mo to 4 Mo; Cl to 2 Mo; Cl to 1 Mo (×3)", "H*": "H to 2 Mo", "MoCl4*": "Mo to 4 Mo; Cl to 2 Mo (×3); Cl to 1 Mo", "CH4*": "no bond to the slab"}, "along_the_path": {"before": {"eV_against_the_top_on_the_structures_mesh": -0.69, "parting_Mo1–C2_Å": 2.17, "forming_C2–H10_Å": 2.32, "bonded": "Mo to 4 Mo; C to 1 Mo; H to 1 Mo; Cl to 2 Mo (×2); Cl to 3 Mo; H to 3 Mo"}, "top": {"eV_against_the_top_on_the_structures_mesh": 0.0, "parting_Mo1–C2_Å": 2.33, "forming_C2–H10_Å": 1.38, "bonded": "Mo to 4 Mo; C to 1 Mo; H to 1 Mo; Cl to 2 Mo (×2); Cl to 3 Mo"}, "after": {"eV_against_the_top_on_the_structures_mesh": -1.45, "parting_Mo1–C2_Å": 5.76, "forming_C2–H10_Å": 1.11, "bonded": "Mo to 4 Mo; Cl to 1 Mo (×3); Cl to 2 Mo"}}, "at_the_top": {"bonds_to_the_slab_Å": {"Mo1–Mo(s)": [2.57, 2.76, 2.94, 2.95], "C2–Mo(s)": [2.64], "H4–Mo(s)": [2.15], "Cl7–Mo(s)": [2.48, 2.58], "Cl8–Mo(s)": [2.5, 2.58], "Cl9–Mo(s)": [2.65, 2.71, 2.72]}, "own_bonds_Å": {"Mo1–C2": 2.33, "Mo1–Cl6": 2.38, "Mo1–Cl7": 2.55, "Mo1–Cl8": 2.64, "Mo1–Cl9": 2.54, "Mo1–H10": 1.83, "C2–H10": 1.38}, "bader_charge_e": -1.55, "bader_charges_e": {"Mo1": 0.98, "C2": -0.32, "Cl6": -0.57, "Cl7": -0.55, "Cl8": -0.56, "Cl9": -0.57}, "work_function_eV": {"clean": 4.45, "with_it": 5.25}, "d_band_centre_of_the_bonded_atoms_when_clean_eV": -0.18, "largest_move_of_a_slab_atom_Å": 0.32, "wavenumbers_cm-1": "757i 57 65 83 92 126 140 145 166 178 179 193 205 222 239 252 268 300 330 413 588 888 959 1250 1266 1407 1555 2489 2926 3019", "structure_Å": "Mo1 0.00 0.00 1.72; C2 -0.26 -2.31 1.79; H3 0.35 -2.30 2.70; H4 0.28 -3.00 1.05; H5 -1.22 -2.82 1.99; Cl6 -0.38 -0.11 4.07; Cl7 1.06 2.29 2.08; Cl8 2.52 -0.62 2.19; Cl9 -2.26 1.16 1.60; H10 -0.90 -1.41 0.97; Mo(s) -1.40 0.08 -0.66; Mo(s) 0.62 -1.69 -0.62; Mo(s) -0.39 2.41 0.07; Mo(s) 1.85 0.80 0.13; Mo(s) 3.64 -1.29 0.05; Mo(s) -3.32 2.00 -0.75"}}, "run_times": ["a search for a fragment's poses with the learned potential PET-MAD (75 atoms): 452 s on 16 vCPUs (AMD EPYC).", "a search for a step's saddles with the learned potential PET-MAD, 2 runs (76 atoms): 1,850 to 3,011 s each on 16 vCPUs (AMD EPYC, Intel Xeon).", "rev-vdW-DF2 search for a saddle and its ends in our DFT code, with the learned potential PET-MAD choosing the steps, 3 runs (76 atoms): 1,391 to 1,965 s each on 16 vCPUs (AMD EPYC, Intel Xeon).", "rev-vdW-DF2 relaxation of a slab in our DFT code (66 atoms): 29 s on 16 vCPUs (AMD EPYC).", "rev-vdW-DF2 single point on a slab in our DFT code, with a search for lower electronic states, 3 runs (66 to 76 atoms): 16 to 558 s each on 16 vCPUs (AMD EPYC).", "r²SCAN+rVV10 single point on a slab in our DFT code, with a search for lower electronic states, 2 runs (66 to 76 atoms): 117 to 614 s each on 16 vCPUs (AMD EPYC, Intel Xeon).", "optB88-vdW single point on a slab in our DFT code, with a search for lower electronic states, 2 runs (66 to 76 atoms): 36 to 121 s each on 16 vCPUs (AMD EPYC, Intel Xeon).", "RPBE single point on a slab in our DFT code, with a search for lower electronic states, 2 runs (66 to 76 atoms): 34 to 52 s each on 16 vCPUs (AMD EPYC).", "searches for saddles and their ends with a learned potential, and not DFT (76 atoms): 10 s on one shared H100.", "rev-vdW-DF2 force constants of an adsorbate by finite differences in our DFT code, 2 runs (76 atoms): 388 to 587 s each on 16 vCPUs (AMD EPYC, Intel Xeon)."]}